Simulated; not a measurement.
{"formula": "Zr3NbC4", "space_group": "Cmmm", "property": "electric field gradients and quadrupole couplings", "method": {"name": "r²SCAN", "program": "dft", "known_error": "In our tests on 74 crystals, 83 quadrupole couplings of various elements lay typically 10% from the measured ones, and within 25% four times in five, though small ones can be far off."}, "notes": ["The gradients are for atoms at rest. Vzz is the tensor's principal value of largest size. A coupling is the size of eQVzz/h, for the isotope's tabulated quadrupole moment Q (Stone, IAEA, INDC(NDS)-0833, 2021). A site's number counts its element's sites in the structure's order."], "caution": "Some of these results are doubtful; see the notes after them.", "structure": {"cell": {"a": 6.583, "b": 9.286, "c": 3.286}, "sites": [["Zr", "2a", 0, 0, 0], ["Zr", "4f", 0.25, 0.25, 0.5], ["Nb", "2b", 0.5, 0, 0], ["C", "4h", 0.2582, 0, 0.5], ["C", "4i", 0, 0.2546, 0]], "relaxed_in": "r²SCAN", "starting_structure": "a calculated one from the Alexandria database"}, "values": {"sites": {"Zr1": {"Vzz_1e21_V_per_m2": 1.28, "asymmetry": 0.67, "isotope": "91Zr", "quadrupole_coupling_size_MHz": 5.44, "highest_NQR_line_MHz": 1.52}, "Zr2": {"Vzz_1e21_V_per_m2": 1.42, "asymmetry": 0.73, "isotope": "91Zr", "quadrupole_coupling_size_MHz": 6.04, "highest_NQR_line_MHz": 1.67}, "Nb": {"Vzz_1e21_V_per_m2": 2.18, "asymmetry": 0.92, "Vzz_axis": "along c", "isotope": "93Nb", "quadrupole_coupling_size_MHz": 16.9, "highest_NQR_line_MHz": 2.61}, "C1": {"Vzz_1e21_V_per_m2": -0.15, "asymmetry": 0.37}, "C2": {"Vzz_1e21_V_per_m2": 0.09, "asymmetry": 0.29}}}, "ground_state": {"method": "r²SCAN", "program": "dft", "energy_above_hull_meV_per_atom": 1, "magnetic_order": "none"}, "notes_on_the_results": {"notes": ["By Löwdin's projections, Nb's d orbitals hold 3.80 electrons, and dxy + dx²−y² − (dxz + dyz)/2 − dz² is +0.04, with z along the axis of Vzz. These counts move charge from anions to cations, so they compare only between sites with like neighbours, and to about 0.03 electron. A positive imbalance makes Vzz more positive, but uneven p orbitals, which aren't counted, often outweigh it.", "At Zr1, Zr2, C1 and C2, a coarser mesh of k-points may change the gradient by up to a quarter, or by 0.04 × 10²¹ V/m² where it is small.", "Where the asymmetry is near 1, Vzz's sign and axis say little."]}, "run_times": {"this_property": ["r²SCAN single point with electric field gradients, 2 runs (8 atoms): 7 s (1,920 k-points) and 14 s (3,888 k-points) on 16 vCPUs (AMD EPYC).", "r²SCAN single point (8 atoms, 864 k-points): 15 s on 4 vCPUs (AMD EPYC).", "Together these used 6.6 vCPU-minutes."]}}